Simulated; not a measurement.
{"material": "amorphous SiO₂/largely crystalline HfO₂ with an oxide layer of 50% Na and 50% Zr", "family": "dipole layers between amorphous silica and largely crystalline hafnia", "design": {"dopant": "Zr", "codopant": "Na", "share": 50}, "added_cations_1e14_per_cm2": {"Na": 3.63, "Zr": 3.63}, "method": "Learned potentials made this structure. NEP89 quenched the two films, and PET-MAD relaxed them, and then, with every mass set to 25 u, melted the middle of the stack at 5000 K, held it at 3200 K for 4.5 ps, cooled it to 1400 K in 9 ps and then to 100 K, and relaxed it. r²SCAN at 500 eV (PAW, Γ point, dipole correction) then relaxed it for up to 12 steps, towards 0.12 eV/Å. Atoms tagged 0 stayed where the potentials put them, and those tagged 2 moved as one body. The undoped stacks' and crystalline oxides' values were calculated beforehand in the DFT code, with the same PAW files. A threshold shift is the vacuum step of a blank, which is the same stack with a layer of HfO₂, less this stack's.", "check_against_measurements": "This method missed its check: for six elements, differences between mean shifts were 0.32 V off, where 0.25 was allowed and predicting no change gives 0.44. That supports a large change's direction, and not its size. The other quantities are unchecked. No measured shift was compared for Na. No measured shift was compared for Zr.", "limits": "There is no silicon channel, gate metal or fixed charge, and the layer was put at the interface by hand. The potentials have no explicit long-range electrostatics. PET-MAD's energies favour large dipoles more than r²SCAN's do, so it probably exaggerates differences between layers. The slab's free faces can set its gap. The melt's height is fixed by an assumed volume for each oxide, which the added thickness mostly repeats.", "note": "This is one small glass. Its step scatters from glass to glass by 0.6 to 1.2 V, depending on the layer, so only the mean of many is a prediction. A state's shares are as the DFT code divides it among the atoms, and another division would give other shares.", "zero_of_the_shifts": "The blank only adds HfO₂ to HfO₂, which should shift nothing, yet its vacuum step lies 0.26 ± 0.05 V from that of the stack with no layer, for an unknown cause. So the zero of these shifts is unsure by about that much, and those from the blank were mostly more negative than the measured ones.", "threshold_shift_of_all_cells_V": {"mean": -0.966, "standard_error": 0.083, "cells": 127, "mean_from_the_stack_with_no_layer": -0.701}, "r2SCAN": {"vacuum_step_hafnia_less_silica_eV": 0.85, "slab_gap_eV": 2.991, "highest_filled_state_shares": {"O": 0.93, "Si": 0.0, "Hf": 0.06, "Zr": 0.0, "Na": 0.0}, "lowest_empty_state_shares": {"O": 0.65, "Si": 0.2, "Hf": 0.0, "Zr": 0.0, "Na": 0.14}, "threshold_shift_V": -2.777, "largest_force_left_eV_per_angstrom": 0.105, "dopants": {"Na": {"effective_coordination_number": 4.94, "oxygen_bond_angstrom": 2.421, "share_of_its_oxygens_on_Si": 0.4, "share_of_its_oxygens_on_Hf": 0.7}, "Zr": {"effective_coordination_number": 5.9, "oxygen_bond_angstrom": 2.111, "share_of_its_oxygens_on_Si": 0.23, "share_of_its_oxygens_on_Hf": 0.82}}, "Si_O_Si_bridges": 43, "oxygens_on_one_Si": 10, "O_O_bonds": 0}, "structure_from_the_learned_potentials": {"cell_angstrom": [10.5, 10.5, 29.0], "elements": "O O O O Si O O Si Si Si O O Si O O O O Si Si O O O O O Si Si O Si O O O O O Si Si Si O Si Si Si Si O O O O O O Si O O O O O O O O O O Si Si Si O O Si O O Si O O O Si O O O O O Hf O O Hf O O O O Hf O O O O O O O Hf O Hf O Hf O O Hf O O Hf Hf Hf Hf O Hf Hf O O Hf O O Hf O O O O O O Hf Hf O Hf O O O O O Hf Hf Hf O O Hf O Hf O O Hf O O O Zr Zr O O O O O Zr O Na O Na O Zr Na Na O O", "tags": "101101000001100010010001011001010111111110001101100101011110111010010001211112222122122111112211122211121112211212122121211121121212222212211222111111111111111111", "positions_angstrom": [[2.81, 7.12, 10.07], [8.428, 9.501, 7.638], [1.288, 2.642, 9.777], [3.314, 5.366, 14.896], [6.46, 1.243, 6.161], [7.288, 6.096, 11.331], [7.334, 5.438, 5.878], [0.918, 10.482, 6.675], [5.293, 10.36, 8.406], [8.407, 6.592, 6.337], [3.147, 2.494, 6.244], [0.772, 5.914, 13.845], [6.836, 7.644, 11.138], [2.041, 4.934, 6.214], [6.105, 4.55, 8.128], [6.341, 0.931, 7.754], [5.239, 0.126, 9.994], [0.314, 2.493, 8.488], [7.405, 8.448, 8.333], [1.616, 9.742, 10.741], [0.814, 1.424, 7.398], [8.409, 8.034, 5.506], [5.873, 8.886, 7.945], [4.553, 5.167, 10.37], [0.693, 5.272, 7.082], [5.936, 1.473, 10.652], [5.708, 1.573, 12.242], [3.574, 0.929, 6.289], [9.287, 2.164, 8.881], [5.309, 2.729, 9.849], [3.861, 0.274, 7.765], [2.468, 9.866, 13.513], [2.281, 0.068, 5.777], [0.504, 9.427, 9.59], [3.976, 6.676, 14.264], [0.431, 5.116, 12.527], [5.987, 2.459, 14.711], [1.231, 6.675, 9.874], [9.075, 1.294, 10.23], [7.838, 5.172, 12.572], [1.521, 10.373, 12.321], [7.872, 6.982, 7.829], [10.147, 10.115, 5.727], [5.003, 0.852, 5.491], [7.075, 8.451, 12.478], [0.161, 7.882, 9.839], [0.218, 3.897, 7.747], [6.772, 2.341, 13.314], [2.017, 1.385, 11.963], [9.927, 5.966, 6.311], [1.153, 6.205, 8.31], [5.265, 7.655, 10.659], [7.592, 0.254, 5.501], [0.028, 10.351, 12.906], [3.555, 4.084, 8.255], [7.515, 1.245, 10.481], [3.844, 6.648, 12.595], [6.993, 3.786, 12.598], [0.986, 2.472, 11.395], [6.264, 4.364, 6.496], [4.091, 6.599, 11.003], [9.738, 10.36, 9.852], [0.901, 5.731, 11.074], [4.898, 4.13, 9.168], [9.92, 2.007, 11.398], [6.743, 2.852, 6.046], [3.355, 4.049, 6.629], [1.183, 3.681, 12.415], [0.94, 9.397, 7.879], [4.732, 4.597, 5.941], [8.635, 9.6, 6.028], [7.573, 8.428, 9.917], [4.433, 9.501, 21.693], [7.926, 4.113, 16.788], [6.252, 9.822, 14.764], [5.623, 4.225, 19.684], [6.171, 0.887, 16.002], [7.202, 0.754, 23.453], [1.904, 9.499, 21.487], [0.662, 2.501, 23.075], [7.202, 7.757, 23.465], [6.313, 7.829, 19.527], [7.202, 4.25, 23.459], [4.759, 4.255, 23.502], [7.218, 8.161, 14.445], [4.758, 7.749, 23.504], [4.438, 2.503, 21.688], [0.504, 4.536, 19.409], [8.203, 1.004, 19.474], [8.18, 4.07, 19.731], [10.301, 2.618, 17.993], [2.599, 6.003, 17.517], [5.907, 2.502, 23.082], [9.68, 9.5, 21.696], [6.828, 5.464, 15.932], [3.924, 0.462, 15.925], [6.598, 2.562, 19.445], [4.76, 0.754, 23.504], [7.153, 6.01, 21.504], [5.906, 9.501, 23.085], [5.665, 2.162, 17.612], [3.051, 7.731, 19.887], [9.551, 0.761, 17.885], [0.657, 6.002, 23.078], [1.542, 2.65, 19.346], [1.73, 9.33, 19.407], [0.531, 0.451, 19.205], [3.319, 7.751, 21.973], [5.902, 6.002, 23.085], [8.7, 9.308, 18.175], [8.973, 8.967, 14.922], [8.566, 7.753, 21.986], [2.787, 2.355, 17.898], [7.152, 9.503, 21.5], [6.739, 5.878, 19.335], [4.436, 6.003, 21.685], [10.014, 4.255, 23.506], [7.797, 7.141, 16.241], [1.955, 7.755, 23.451], [2.961, 0.675, 19.896], [9.682, 6.005, 21.692], [1.893, 6.029, 19.347], [6.87, 9.708, 19.226], [2.786, 9.586, 17.718], [3.322, 4.253, 21.97], [8.106, 1.478, 13.533], [0.543, 7.73, 18.967], [1.909, 2.504, 21.487], [5.782, 9.954, 17.585], [1.955, 4.248, 23.444], [2.267, 9.749, 15.653], [3.324, 0.752, 21.97], [8.57, 4.254, 21.985], [10.015, 0.753, 23.504], [9.685, 2.505, 21.692], [0.66, 9.499, 23.077], [8.613, 6.36, 18.65], [8.572, 0.753, 21.982], [1.955, 0.749, 23.441], [2.908, 4.252, 19.878], [9.43, 4.48, 18.091], [1.906, 6.008, 21.491], [10.013, 7.75, 23.509], [7.157, 2.507, 21.498], [9.442, 0.303, 14.551], [1.622, 6.304, 15.728], [5.605, 0.775, 19.783], [0.849, 8.161, 16.216], [7.702, 5.928, 13.98], [8.216, 0.936, 16.306], [10.398, 5.748, 16.784], [4.065, 0.795, 18.166], [0.474, 0.353, 15.966], [4.117, 4.204, 17.754], [9.368, 4.82, 12.279], [3.07, 8.111, 7.951], [5.755, 5.824, 17.534], [9.576, 7.674, 17.272], [4.592, 10.434, 13.36], [4.448, 7.749, 17.708], [3.101, 7.854, 15.035], [5.507, 6.877, 14.742]]}, "structure_after_r2SCAN": {"cell_angstrom": [10.5, 10.5, 29.0], "elements": "O O O O Si O O Si Si Si O O Si O O O O Si Si O O O O O Si Si O Si O O O O O Si Si Si O Si Si Si Si O O O O O O Si O O O O O O O O O O Si Si Si O O Si O O Si O O O Si O O O O O Hf O O Hf O O O O Hf O O O O O O O Hf O Hf O Hf O O Hf O O Hf Hf Hf Hf O Hf Hf O O Hf O O Hf O O O O O O Hf Hf O Hf O O O O O Hf Hf Hf O O Hf O Hf O O Hf O O O Zr Zr O O O O O Zr O Na O Na O Zr Na Na O O", "tags": "101101000001100010010001011001010111111110001101100101011110111010010001211112222122122111112211122211121112211212122121211121121212222212211222111111111111111111", "positions_angstrom": [[2.775, 7.153, 10.013], [8.428, 9.501, 7.638], [1.265, 2.537, 9.802], [3.032, 5.095, 14.679], [6.46, 1.243, 6.161], [7.205, 5.946, 11.1], [7.334, 5.438, 5.878], [0.918, 10.482, 6.675], [5.293, 10.36, 8.406], [8.407, 6.592, 6.337], [3.147, 2.494, 6.244], [0.506, 5.865, 13.699], [6.83, 7.531, 11.089], [2.041, 4.934, 6.214], [6.105, 4.55, 8.128], [6.341, 0.931, 7.754], [5.178, 0.099, 9.979], [0.314, 2.493, 8.488], [7.405, 8.448, 8.333], [1.561, 9.722, 10.628], [0.814, 1.424, 7.398], [8.409, 8.034, 5.506], [5.873, 8.886, 7.945], [4.523, 5.176, 10.331], [0.693, 5.272, 7.082], [5.877, 1.442, 10.627], [5.579, 1.456, 12.199], [3.574, 0.929, 6.289], [9.287, 2.164, 8.881], [5.27, 2.711, 9.827], [3.861, 0.274, 7.765], [2.256, 9.521, 13.342], [2.281, 0.068, 5.777], [0.419, 9.396, 9.534], [3.732, 6.419, 14.138], [0.314, 5.032, 12.384], [5.921, 2.46, 14.613], [1.198, 6.69, 9.852], [9.015, 1.258, 10.196], [7.741, 4.993, 12.329], [1.3, 10.168, 12.245], [7.872, 6.982, 7.829], [10.147, 10.115, 5.727], [5.003, 0.852, 5.491], [7.231, 8.205, 12.452], [0.077, 7.853, 9.797], [0.218, 3.897, 7.747], [6.691, 2.219, 13.215], [1.812, 1.222, 12.09], [9.927, 5.966, 6.311], [1.153, 6.205, 8.31], [5.23, 7.642, 10.715], [7.592, 0.254, 5.501], [-0.23, 10.018, 12.696], [3.555, 4.084, 8.255], [7.448, 1.208, 10.414], [3.611, 6.531, 12.49], [6.952, 3.571, 12.329], [0.909, 2.36, 11.418], [6.264, 4.364, 6.496], [4.025, 6.594, 10.955], [9.655, 10.328, 9.775], [0.882, 5.678, 10.99], [4.898, 4.13, 9.168], [9.841, 1.925, 11.398], [6.743, 2.852, 6.046], [3.355, 4.049, 6.629], [1.131, 3.63, 12.349], [0.94, 9.397, 7.879], [4.732, 4.597, 5.941], [8.635, 9.6, 6.028], [7.54, 8.402, 9.91], [4.017, 9.114, 21.434], [7.826, 3.746, 16.374], [6.032, 9.602, 14.49], [5.198, 3.885, 19.481], [5.92, 0.618, 15.794], [6.786, 0.368, 23.194], [1.488, 9.112, 21.228], [0.246, 2.114, 22.816], [6.786, 7.37, 23.206], [5.856, 7.441, 19.188], [6.786, 3.863, 23.2], [4.342, 3.868, 23.242], [6.968, 7.856, 14.393], [4.342, 7.362, 23.245], [4.021, 2.116, 21.429], [0.133, 4.175, 19.196], [7.798, 0.62, 19.357], [7.751, 3.676, 19.406], [9.937, 2.244, 17.838], [2.355, 5.67, 17.327], [5.491, 2.115, 22.823], [9.264, 9.114, 21.437], [6.56, 4.949, 15.604], [3.681, 0.211, 15.66], [6.156, 2.233, 19.252], [4.344, 0.367, 23.245], [6.737, 5.623, 21.245], [5.489, 9.114, 22.826], [5.347, 1.867, 17.372], [2.682, 7.346, 19.638], [9.087, 0.435, 17.832], [0.241, 5.615, 22.819], [1.205, 2.276, 19.09], [1.42, 8.944, 19.14], [0.168, 0.004, 18.902], [2.903, 7.365, 21.714], [5.485, 5.616, 22.826], [8.299, 8.938, 18.015], [8.715, 8.63, 15.026], [8.15, 7.366, 21.727], [2.426, 1.992, 17.609], [6.736, 9.116, 21.241], [6.361, 5.504, 19.058], [4.02, 5.617, 21.426], [9.598, 3.868, 23.247], [7.492, 6.681, 16.044], [1.539, 7.368, 23.192], [2.568, 0.344, 19.624], [9.266, 5.618, 21.433], [1.511, 5.662, 19.104], [6.467, 9.312, 18.994], [2.546, 9.249, 17.477], [2.906, 3.866, 21.711], [7.974, 1.298, 13.42], [0.197, 7.378, 18.725], [1.492, 2.117, 21.228], [5.533, 9.675, 17.28], [1.539, 3.862, 23.185], [2.015, 9.448, 15.45], [2.908, 0.365, 21.711], [8.154, 3.867, 21.726], [9.599, 0.366, 23.245], [9.268, 2.118, 21.433], [0.244, 9.112, 22.818], [8.254, 6.0, 18.442], [8.156, 0.366, 21.723], [1.539, 0.363, 23.182], [2.526, 3.856, 19.609], [9.103, 4.159, 17.866], [1.49, 5.621, 21.232], [9.597, 7.363, 23.25], [6.741, 2.121, 21.239], [9.197, -0.047, 14.402], [1.358, 6.048, 15.597], [5.191, 0.394, 19.507], [0.589, 7.893, 16.05], [7.497, 5.675, 13.749], [7.95, 0.599, 16.119], [10.146, 5.458, 16.625], [3.725, 0.472, 17.897], [0.306, 0.09, 15.558], [3.759, 3.835, 17.465], [9.282, 4.692, 12.024], [3.083, 8.225, 8.022], [5.511, 5.29, 17.216], [9.222, 7.365, 17.021], [4.244, 10.458, 13.262], [4.13, 7.314, 17.413], [2.903, 7.573, 14.964], [5.278, 6.571, 14.559]]}, "run_times": ["melt and quench of 2 cells with the learned potential PET-MAD, 64 runs (162 atoms): 2,088 to 6,656 s each on 4 vCPUs (AMD EPYC, Intel Xeon).", "r²SCAN relaxation, 127 runs (162 atoms): 109 to 982 s each on 16 vCPUs (AMD EPYC, Intel Xeon).", "HSE06 single point, 4 runs (162 atoms): 477 to 1,001 s each on 16 vCPUs (AMD EPYC, Intel Xeon)."]}